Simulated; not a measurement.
{"formula": "Sc2CrC3", "space_group": "Pbam", "property": "barrier to an atom's migration", "of": {"atom": "Sc", "mechanism": "interstitial", "path": "the easiest"}, "method": {"name": "a search for hops in the learned potential PET-OMat, which gave no path to be calculated in r²SCAN", "program": "UPET 0.3.1 and ASE 3.30", "known_error": "For self-interstitials in our tests, plain r²SCAN was within 0.06 eV of the measured barrier in four pure metals, and 0.8 eV above it in platinum."}, "notes": ["The search ran in the learned potential PET-OMat, in a supercell of 96 atoms that repeats every 8.7 Å, with the crystal's lattice held. The interstitial and its saddles were then relaxed again in a cell of 288 atoms (13.1 Å), whose energies are given.", "Within one search, any second potential only recalculates the energies, with no atom moved, and its figures aren't given here.", "The remaining notes are on the crystal's structure and ground state.", "r²SCAN puts the magnetic metals Cr, Fe and Co too low in energy beside many of their compounds, so one that has been made can seem unstable, most of all where that element is among its competing phases.", "r²SCAN can give a metal moments that are too large, or that the real one lacks, and can choose the wrong order."], "values": {"barrier_eV": null}, "structure": {"cell": {"a": 5.771, "b": 14.095, "c": 3.284}, "sites": [["Sc", "2a", 0, 0, 0], ["Sc", "2d", 0, 0.5, 0.5], ["Sc", "4g", 0.1242, 0.3129, 0], ["Cr", "4h", 0.2013, 0.1539, 0.5], ["C", "4g", 0.1819, 0.5919, 0], ["C", "4h", 0.1053, 0.7784, 0.5], ["C", "4h", 0.1376, 0.8825, 0.5]], "relaxed_in": "r²SCAN", "starting_structure": "a measured one from the Crystallography Open Database"}, "ground_state": {"method": "r²SCAN", "program": "dft", "energy_above_hull_meV_per_atom": 13, "magnetic_order": "ferromagnetic"}, "notes_on_the_results": {"notes": ["No barrier is given, since in the learned potential PET-OMat the extra Sc takes a site of Cr and pushes that atom out, which would then move on in its place.", "The interstitial can rest in several forms. The lowest turned up only along one of the paths, and is at (0.21, 0.16, 0.43), with 5 C at 2.11 to 2.31 Å and 1 Cr at 2.42 Å (1 atom of Cr has moved 2.2 Å). Form A, which is 0.77 eV higher, is at (0.39, 0.40, 0.06), with 5 C at 2.12 to 2.41 Å, 2 Cr at 2.64 to 2.74 Å and 2 Sc at 2.36 to 2.48 Å. Form B, which is 0.77 eV higher, is at (0.23, 0.43, 0.13), with 4 C at 2.14 to 2.34 Å and 4 Sc at 2.42 to 2.80 Å. Form C, which is 1.53 eV higher, is a pair of Sc atoms 2.19 Å apart that share one Sc2 site.", "Energies are counted from the interstitial's lowest form. The interstitial's lowest hops are one from form A to form A, in which 2 atoms move together, by 1.61 and 1.61 Å, with its saddle at 1.01 eV; one from form B to form B, of 0.82 Å along c, at 1.21 eV; one from form A to form B, of 1.03 Å, at 1.23 eV; one from form B to form C, in which 2 atoms move together, by 1.09 and 1.02 Å, at 1.59 eV; one from form A to form A, in which 2 atoms move together, by 3.26 and 1.92 Å, at 1.68 eV. Of 80 candidate hops, 36 were followed to a saddle, and 15 of those proved to be several hops in a row. The search dropped 18 of the 80 beforehand, for lying over about 5 eV halfway or for sliding to another resting place.", "As the potential relaxes them, without DFT, the hops that it followed to a saddle cross the crystal in the ac plane at 1.59 eV, which fails a check and may be far off. That figure doesn't count as a value. Every barrier, place, length and energy here, but the perfect crystal's, comes from structures that the learned potential relaxed and DFT didn't."]}, "run_times": {"this_property": ["The learned potential PET-OMat, relaxations and nudged elastic bands for an interstitial's hops, then single points of the smaller cell in MACE-MPA-0 (97 atoms, at least 36 paths, minima and saddles relaxed again with 289 atoms): 4.3 h on 16 vCPUs (Intel Xeon)."]}}